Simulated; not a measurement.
{"formula": "TiPd9Al2", "space_group": "P4/mmm", "property": "plasma frequency and Fermi velocity", "method": {"name": "r²SCAN", "program": "The DFT code and BoltzTraP2 26.3.1", "known_error": "In our tests on 28 metals, its plasma frequencies missed the measured ones by 13% in the median and were mostly too high, most of all in the magnets Fe and FeSn, at 1.7 and 2.6 times the measured."}, "notes": ["BoltzTraP2 interpolated the bands from 300 irreducible k-points. The sums over the Fermi surface are at 300 K, without spin–orbit coupling. The plasma frequency is Drude's, unscreened. All electrons are taken to have one mean free path λ, which isn't calculated. Correlations that make electrons heavier are left out."], "values": {"plasma_frequency_eV": 3.44, "rms_fermi_velocity_1e5_m_per_s": 3.31, "resistivity_times_mean_free_path_1e-16_ohm_m2": 16.0, "lowest_plasma_frequency_eV": 2.69, "highest_plasma_frequency_eV": 3.77, "resistivity_times_mean_free_path_along_best_axis_1e-16_ohm_m2": 14.4, "resistivity_times_mean_free_path_along_worst_axis_1e-16_ohm_m2": 20.7}, "structure": {"cell": {"a": 3.891, "c": 11.569}, "sites": [["Ti", "1a", 0, 0, 0], ["Pd", "1c", 0.5, 0.5, 0], ["Pd", "2e", 0, 0.5, 0.5], ["Pd", "2h", 0.5, 0.5, 0.3327], ["Pd", "4i", 0, 0.5, 0.1663], ["Al", "2g", 0, 0, 0.3381]], "relaxed_in": "r²SCAN", "starting_structure": "a calculated one from the Alexandria database"}, "ground_state": {"method": "r²SCAN", "program": "dft", "energy_above_hull_meV_per_atom": 19, "magnetic_order": "none"}, "notes_on_the_results": {"notes": ["The plasma frequency is 3.77 eV in the ab plane and 2.69 along c, with a root mean square of 3.44. On their own k-mesh, these sums have 0.60 states per eV and atom at the Fermi level.", "The resistivity times λ is 14.4 × 10⁻¹⁶ Ω m² in the ab plane and 20.7 along c, with a harmonic mean of 16.0."]}, "run_times": {"this_property": ["r²SCAN single point with band energies (12 atoms, 256 k-points, bands at 56 k-points): 21 s on 4 vCPUs (AMD EPYC).", "r²SCAN single point with band energies, 4 runs (12 atoms, 256 k-points): from 11 s (bands at 126 k-points) to 30 s (bands at 320 k-points) on 16 vCPUs (AMD EPYC), summing to 79 s.", "BoltzTraP2, band interpolation and Boltzmann transport, 3 runs (12 atoms, 10 bands): from 5 s (56 irreducible k-points) to 7 s (300 irreducible k-points) on 4 vCPUs (AMD EPYC), summing to 18 s.", "Together these used 24 vCPU-minutes."]}}